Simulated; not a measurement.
{"formula": "K4NaPu3O12", "space_group": "Im-3m", "property": "relaxed structure and formation energy", "method": {"name": "r²SCAN", "program": "dft", "known_error": "On compounds of Pa to Cm in our tests, with or without rVV10, it missed over 50 measured formation enthalpies by 0.07 to 0.08 eV per atom and 147 volumes by 2.2% on average."}, "notes": ["A learned potential took the relaxation's first steps, and DFT finished it. No distortion of lower symmetry was looked for, except any that an order of spins or orbitals brings, so the crystal may be unstable against one.", "The values with spin–orbit coupling rest on a further run, with no atom moved and the spins started along c. All the others leave it out. With Pa to Cm we haven't tested the coupling's effect on the formation energy against measurement, and it can differ much between functionals and between programs.", "The hull is built from a list of measured and predicted phases of these elements, in the same method. Most of those were relaxed by a learned potential and then loosely by DFT, which in a few left the potential's cell as it was.", "In our tests the cohesive energies of Th to Cm missed by up to 1 eV per atom.", "The density takes Pu's mass number as 244.", "A label such as O1 counts that element's sites, in the structure's order.", "The formation energy is relative to bcc K, bcc Na, distorted δ-Pu (not its usual form, antiferromagnetic in r²SCAN, unlike the real metal) and O₂ molecules.", "Our list of phases has no other structure of this formula, so none was compared.", "A partly filled 5f shell has several states in r²SCAN, and a calculation can end in one that is up to 0.1 eV per atom above the lowest, with another gap and another ranking of the magnetic orders.", "The moments on plutonium are the spins alone, without the orbital moment, which opposes the spin and is usually as large or larger. The real moments on plutonium, and their order, may be quite different, or they may vanish.", "Plutonium has no stable isotope, so this crystal is radioactive.", "With spin–orbit coupling a gap in r²SCAN is usually too narrow, so it needn't be nearer the real one than the gap without.", "r²SCAN can choose the wrong magnetic order, or give one to a crystal that really has none."], "values": {"formation_energy_eV_per_atom": -2.5, "energy_above_hull_meV_per_atom": 0, "cohesive_energy_eV_per_atom": 4.91, "band_gap_eV": 0.47, "density_g_per_cm3": 5.91, "volume_Å3_per_atom": 15.5, "magnetic_order": "ferrimagnetic", "kind_of_order_is_decided_in_this_method": true, "net_moment_μB_per_formula_unit": 3.0, "formation_energy_with_spin_orbit_eV_per_atom": -2.575, "band_gap_with_spin_orbit_eV": 0.36, "dimensions_of_bonding": 3, "is_polar": false, "nearest_neighbours_Å": {"Pu–O": 1.86, "Na–O": 2.41, "K–O": 3.01}, "neighbours": {"K": "12 O (6 at 3.01 and 6 at 3.03 Å) [KO₁₂ cuboctahedron]", "Na": "6 O at 2.41 Å [NaO₆ octahedron]", "Pu": "6 O (2 at 1.86 and 4 at 2.13 Å, the nearest two 180° apart) [PuO₆ octahedron, uneven bonds]", "O1": "2 Pu at 2.13 Å (180° apart) and 4 K at 3.01 Å", "O2": "1 Pu at 1.86 Å, 1 Na at 2.41 Å and 4 K at 3.03 Å"}, "shortest_distances_of_other_pairs_Å": {"K–Na": 3.69, "K–Pu": 3.69}, "lowest_mixture_of_other_formulas": [{"formula": "K5Pu3O12", "space_group": "P-62m", "share_of_atoms": 0.6, "formation_energy_eV_per_atom": -2.46, "structure_is_from": "Alexandria"}, {"formula": "K2Pu2O7", "space_group": "P-1", "share_of_atoms": 0.275, "formation_energy_eV_per_atom": -2.639, "structure_is_by_analogy": true}, {"formula": "Na5PuO6", "space_group": "C2/m", "share_of_atoms": 0.12, "formation_energy_eV_per_atom": -2.166, "structure_is_by_analogy": true}, {"formula": "O2", "space_group": "C2/m", "share_of_atoms": 0.005, "formation_energy_eV_per_atom": -0.028, "structure_is_from": "the Materials Project"}], "energy_above_that_mixture_meV_per_atom": -38}, "structure": {"cell": {"a": 8.526}, "sites": [["K", "8c", 0.25, 0.25, 0.25], ["Na", "2a", 0, 0, 0], ["Pu", "6b", 0, 0.5, 0.5], ["O", "12d", 0.25, 0, 0.5], ["O", "12e", 0.2823, 0, 0]], "relaxed_in": "r²SCAN", "before_relaxation": {"source": "a calculated one from the Alexandria database", "space_group": "Im-3m", "cell": {"a": 8.603}, "sites": [["K", "8c", 0.25, 0.25, 0.25], ["Na", "2a", 0, 0, 0], ["Pu", "6b", 0, 0.5, 0.5], ["O", "12d", 0.25, 0, 0.5], ["O", "12e", 0.2812, 0, 0]]}}, "notes_on_the_results": {"notes": ["Through its 6 O, Na shares corners with 6 Pu. Through its 6 O, Pu shares corners with 2 Na and 4 Pu (Pu–O–Pu 180°). That count leaves out K.", "The relaxed crystal is itself among the listed phases, one from Alexandria.", "A distortion to a lower symmetry shifts atoms by up to 0.07 Å, which is averaged out in the structure that is given. Before that averaging, 2/3 of Pu has 6 O (2 at 1.85, 2 at 2.13 and 2 at 2.20 Å) and 1/3 has 6 O (2 at 1.87 and 4 at 2.06 Å).", "Whether the band gap is direct is left open, since the calculated cell is nearly 4 copies of a smaller one, whose bands it folds together. r²SCAN puts the filled 5f levels of plutonium too high and the empty ones too low, so the real gap may be much wider than r²SCAN's, as it was by 1.5 to 2 eV in our tests of three dioxides.", "Spin–orbit coupling changes the gap by at most a third, and on average narrows the direct gaps by under a third of the least one, so the bands are taken not to be inverted by it."]}, "run_times": {"relaxation_and_ground_state": ["The learned potential PET-OMat, first guess at the structure, which DFT may not use (20 atoms): 8 s on 4 vCPUs (Intel Xeon).", "r²SCAN single point, 16 runs (20 atoms): from 17 s (4×4×4 k-mesh, light settings) to 4.6 min (32 k-points, spin-polarised, light settings) on 4 vCPUs (Intel Xeon), summing to 25 min.", "r²SCAN single point, 29 runs (spin-polarised): from 11 s (40 atoms, 32 k-points, light settings) to 18 min (40 atoms, 108 k-points) on 16 vCPUs, summing to 52 min.", "r²SCAN relaxation, 4 runs (20 atoms, spin-polarised): from 24 s (5×5×5 k-mesh, 4 steps) to 7.3 min (4×4×4 k-mesh, 17 steps) on 16 vCPUs, summing to 11 min.", "r²SCAN single point with band energies, 3 runs (20 atoms, spin-polarised): from 47 s (36 k-points, bands at 16 k-points) to 3.1 min (108 k-points, bands at 158 k-points) on 16 vCPUs, summing to 4.8 min.", "r²SCAN+SOC single point with band energies, 2 runs (20 atoms, 36 k-points): 5.0 min (bands at 16 k-points) and 22 min (with a search for the band edges over many further k-points) on 16 vCPUs (Intel Xeon).", "Together these used 27 vCPU-hours."]}}